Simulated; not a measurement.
{"formula": "BaO2", "space_group": "C2/c", "property": "refractive index and optical absorption", "method": {"name": "r²SCAN by independent particles, moved to HSE06's gap, without excitons, local fields, phonons or spin–orbit coupling", "program": "dft", "known_error": "In our tests on 54 crystals with direct gaps over 1.2 eV, it missed the refractive index measured below the gap by 3% on average, while Abbe numbers were about a quarter too high, and absorption near the edge was often only half the measured."}, "notes": ["Coordinates of k are in the reciprocal axes of the conventional cell.", "The remaining notes are on the crystal's structure and ground state.", "The gap in r²SCAN is typically 20 to 30% too narrow, by our tests."], "values": {"refractive_index_at_long_wavelengths": 1.85, "electronic_permittivity": 3.41, "refractive_index_at_589_nm": 1.87, "refractive_index_at_589_nm_by_polarisation": {"at 38° from a": 1.83, "at 50° from c": 1.89, "along b": 1.91}, "birefringence_at_long_wavelengths": 0.078, "birefringence_at_589_nm": 0.079, "abbe_number": 43, "onset_of_direct_absorption_at_1_per_μm_eV": 5.39, "onset_above_band_gap_eV": 0.4, "onset_of_direct_absorption_at_10_per_μm_eV": 5.72, "direct_absorption_at_589_nm_per_μm": 0, "efficiency_of_an_ideal_solar_cell_0.5_μm_thick_by_direct_absorption_percent": 0.0}, "measured": ["Measured on BaO2 (I4/mmm): refractive index 1.85 (at 589 nm, greatest principal value).", "Measured on BaO2 (I4/mmm): refractive index 1.775 (at 589 nm, middle principal value)."], "structure": {"cell": {"a": 6.978, "b": 4.308, "c": 6.764, "beta": 101.95}, "sites": [["Ba", "4e", 0, 0.1712, 0.25], ["O", "8f", 0.1882, 0.371, 0.9433]], "relaxed_in": "r²SCAN", "starting_structure": "a calculated one from the Alexandria database"}, "ground_state": {"method": "r²SCAN", "program": "dft", "energy_above_hull_meV_per_atom": 32, "magnetic_order": "none"}, "notes_on_the_results": {"notes": ["Every transition is moved up by 1.10 eV, which makes the least direct gap 5.12 eV, as in HSE06. The band gap in HSE06 is 4.99 eV, and without phonons nothing is absorbed between the two.", "The transition across r²SCAN's least direct gap, at the zone-boundary point k = (0.5, 0.5, 0), is forbidden or nearly so: its Kane energy 2|p|²/m is under 0.01 eV. The first transition at that point whose mean Kane energy is 1 eV or more lies 1.27 eV higher.", "Some polarisation reaches 1 per μm at 5.37 eV, and at 5.47 eV all of them do, a spread of 0.10 eV. The first polarisation lies at 3° from c and the last along b, 90° apart.", "Up to 12 eV, the mean ε₂, smoothed, has 5 peaks, of which the lowest in energy and the most prominent are 1.5 at 6.0 eV, 3.3 at 7.0 eV, 5.5 at 9.8 eV and 9.0 at 11.3 eV.", "The onsets share the error of HSE06's gap. In our tests on crystals other than halides to which it gave 4 to 6 eV, HSE06 missed 14 measured band gaps by 0.4 eV on average, nearly always too narrow, and 28 edges of absorption by as much, either way.", "The remaining notes are on the crystal's structure and ground state.", "The crystal lies 32 meV per atom above another structure of this formula, a measured one (COD 9013413) in space group I4/mmm."]}, "run_times": {"this_property": ["HSE06 single point with band energies (6 atoms, 63 k-points, bands at 5 k-points): 6 s on 16 vCPUs (AMD EPYC).", "r²SCAN single point with independent-particle optics, 2 runs (6 atoms, 196 k-points): 6 s (1 k-point for the optics, 22 empty bands) and 5.0 min (31 empty bands) on 4 vCPUs (AMD EPYC).", "Together these used 22 vCPU-minutes."]}}